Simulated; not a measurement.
{"formula": "ZrTiSn", "space_group": "I4/mmm", "property": "Mössbauer parameters", "of": {"nucleus": "119Sn"}, "method": {"name": "r²SCAN", "program": "dft", "known_error": "In our tests its isomer shifts missed 27 measured ones by 0.12 mm/s on average, and its splittings were typically a quarter off, and too large for tin(II)."}, "notes": ["The parameters are for atoms at rest. Velocities are for the γ ray of 23.87 keV. The splitting has the sign of eQVzz, for the excited level's tabulated quadrupole moment Q of −132 mb (Stone, IAEA, INDC(NDS)-0833, 2021).", "The hyperfine field rests on the calculated magnetic order, leaves out its orbital and dipolar parts, and isn't given as a value. At Sb in Pd₂MnSb it was 15% too large (Phys. Rev. C 13, OSTI 7362589).", "The isomer shift is against CaSnO₃ or SnO₂, from the density at the nucleus by a straight line that is fitted to the measured shifts of 27 sites. How well it ranks similar crystals hasn't been tested.", "Spin–orbit coupling is left out, which can move the gradients at and beside Sn. In our tests it moved some heavy elements' by next to nothing, and Bi's in Bi₂Se₃ by over half.", "The gradients are those of the magnetic state, whose order, uneven filling of the orbitals or slight distortion can give a site a gradient or an asymmetry that the structure's symmetry forbids.", "The remaining notes are on the crystal's structure and ground state.", "r²SCAN can give a metal moments that are too large, or that the real one lacks, and can choose the wrong order."], "caution": "The crystal's structure or ground state is in some doubt; see the notes after the results.", "structure": {"cell": {"a": 4.036, "c": 15.553}, "sites": [["Zr", "4e", 0, 0, 0.1774], ["Ti", "4c", 0, 0.5, 0], ["Sn", "4e", 0, 0, 0.3679]], "relaxed_in": "r²SCAN", "starting_structure": "a calculated one from the Alexandria database"}, "values": {"sites": {"Sn": {"isomer_shift_mm_per_s": 1.67, "quadrupole_splitting_mm_per_s": 0.12, "Vzz_1e21_V_per_m2": -1.4, "asymmetry": 0, "Vzz_axis": "along c (towards a neighbouring Zr)", "contact_hyperfine_field_T": null}}}, "ground_state": {"method": "r²SCAN", "program": "dft", "energy_above_hull_meV_per_atom": 6, "magnetic_order": "antiferromagnetic"}, "notes_on_the_results": {"notes": ["At Sn the calculation gives a contact hyperfine field of size 11.2 T.", "By Löwdin's projections, Sn's valence shell holds 1.34 s and 3.32 p electrons, of which the p orbital along the axis of Vzz holds 1.15 electrons, and the two across it 1.09 each on average. These counts move charge from anions to cations, so they compare only between sites with like neighbours, and to about 0.03 electron. In our tests an imbalance of under 0.2 electron followed the gradient poorly. In a few test crystals an s electron was worth about +3.6 mm/s of shift, and a p electron −0.4.", "The remaining notes are on the crystal's structure and ground state.", "Another structure of this formula, one from Alexandria in space group P4/nmm, lies 5 meV per atom below the crystal."]}, "run_times": {"this_property": ["r²SCAN single point with electric field gradients, 2 runs (12 atoms, spin-polarised): 13 s (392 k-points) and 31 s (726 k-points) on 16 vCPUs.", "r²SCAN single point (12 atoms, 576 k-points, spin-polarised): 37 s on 16 vCPUs (Intel Xeon).", "Together these used 22 vCPU-minutes."]}}